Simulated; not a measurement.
{"formula": "Ba4GaNbO8", "space_group": "P2_1/c", "property": "relaxed structure and formation energy", "method": {"name": "r²SCAN", "program": "dft", "known_error": "On oxides and halides in our tests, it missed measured formation enthalpies by 0.07 eV per atom and volumes by 1% on average. Its competing phases and elements may have used any of our builds. Put on one zero, their energies agreed within 0.13 meV per atom in nine of ten, but about one magnetic run in fifty ended in another state."}, "notes": ["A learned potential took the relaxation's first steps, and DFT finished it. No distortion of lower symmetry was looked for, except any that an order of spins or orbitals brings, so the crystal may be unstable against one.", "The hull is built from a list of measured and predicted phases of these elements, in the same method. Most of those were relaxed by a learned potential and then loosely by DFT, which in a few left the potential's cell as it was.", "In our tests the cohesive energies of 22 transition metals missed by 0.4 eV per atom on average, and a compound carries its elements' errors in proportion.", "A label such as Ba1 counts that element's sites, in the structure's order.", "The formation energy is relative to bcc Ba, α-Ga, bcc Nb and O₂ molecules.", "Our list of phases has no other structure of this formula, so none was compared.", "In a wide-gap oxide of Ti, V, Nb, Ta, Mo or W, the gap in r²SCAN is typically 0 to 15% below the measured edge of absorption, by our tests."], "structure": {"cell": {"a": 7.526, "b": 6.031, "c": 20.921, "beta": 98.12}, "sites": [["Ba", "4e", 0.0137, 0.2445, 0.3623], ["Ba", "4e", 0.2032, 0.2264, 0.0474], ["Ba", "4e", 0.3518, 0.7243, 0.288], ["Ba", "4e", 0.4662, 0.7385, 0.0972], ["Ga", "4e", 0.2351, 0.7204, 0.9403], ["Nb", "4e", 0.1559, 0.2379, 0.2117], ["O", "4e", 0.0002, 0.5023, 0.2486], ["O", "4e", 0.0502, 0.7303, 0.3688], ["O", "4e", 0.1547, 0.6964, 0.5168], ["O", "4e", 0.2627, 0.0827, 0.4452], ["O", "4e", 0.2763, 0.0304, 0.6699], ["O", "4e", 0.2843, 0.0078, 0.1766], ["O", "4e", 0.3118, 0.2421, 0.7918], ["O", "4e", 0.4375, 0.6522, 0.4174]], "relaxed_in": "r²SCAN", "before_relaxation": {"source": "a guess, made by putting other elements into another crystal's structure, and relaxing or resizing it with learned potentials", "space_group": "P2_1/c", "cell": {"a": 7.56, "b": 6.042, "c": 21.047, "beta": 98.22}, "sites": [["Ba", "4e", 0.0196, 0.2451, 0.3613], ["Ba", "4e", 0.2002, 0.2275, 0.0469], ["Ba", "4e", 0.3448, 0.7272, 0.2872], ["Ba", "4e", 0.4642, 0.7376, 0.0987], ["Ga", "4e", 0.2392, 0.718, 0.9395], ["Nb", "4e", 0.1555, 0.2387, 0.2105], ["O", "4e", 0.0002, 0.506, 0.2491], ["O", "4e", 0.0517, 0.7356, 0.3687], ["O", "4e", 0.1588, 0.6945, 0.5151], ["O", "4e", 0.2656, 0.0858, 0.4451], ["O", "4e", 0.2728, 0.0273, 0.6694], ["O", "4e", 0.2804, 0.0092, 0.175], ["O", "4e", 0.3139, 0.2422, 0.79], ["O", "4e", 0.4386, 0.6572, 0.4142]]}}, "values": {"formation_energy_eV_per_atom": -2.94, "energy_above_hull_meV_per_atom": 0, "cohesive_energy_eV_per_atom": 5.81, "band_gap_eV": 3.66, "gap_is_direct": true, "least_direct_gap_eV": 3.66, "density_g_per_cm3": 5.94, "volume_Å3_per_atom": 16.79, "magnetic_order": "none", "dimensions_of_bonding": 3, "is_polar": false, "nearest_neighbours_Å": {"Ga–O": 1.83, "Nb–O": 1.9, "Ba–O": 2.52}, "neighbours": {"Ba1": "9 O at 2.56 to 3.11 Å", "Ba2": "7 O at 2.52 to 2.99 Å [1 more O at 3.55 Å]", "Ba3": "11 O at 2.73 to 3.23 Å", "Ba4": "6 O at 2.52 to 2.81 Å [1 more O at 3.63 Å]", "Ga": "4 O at 1.83 to 1.92 Å [GaO₄ tetrahedron, angles 105 to 120°]", "Nb": "6 O at 1.90 to 2.18 Å [NbO₆ octahedron, uneven bonds, angles 85 to 96°]", "O1": "2 Nb at 2.09 and 2.18 Å (176° apart) and 4 Ba at 2.73 to 3.14 Å", "O2": "1 Ga at 1.92 Å, 1 Nb at 2.12 Å (Ga–O–Nb 170°) and 4 Ba at 2.77 to 3.11 Å", "O3": "1 Ga at 1.86 Å and 4 Ba at 2.64 to 3.01 Å", "O4 and O8": "1 Ga at 1.83 to 1.84 Å and 3 Ba at 2.52 to 2.74 Å", "O5 and O6": "1 Nb at 1.90 to 1.94 Å and 5 Ba at 2.75 to 3.18 Å", "O7": "1 Nb at 1.91 Å and 5 Ba (3 at 2.66 to 2.85 and 2 at 3.23 Å)"}, "shortest_distances_of_other_pairs_Å": {"Ba–Ga": 3.36, "Ba–Nb": 3.47, "Ba–Ba": 3.62}, "lowest_mixture_of_other_formulas": [{"formula": "Ba4Nb2O9", "space_group": "P6_3/m", "share_of_atoms": 0.536, "formation_energy_eV_per_atom": -3.145, "structure_is_from": "the Materials Project"}, {"formula": "Ba4Ga2O7", "space_group": "P2_1/c", "share_of_atoms": 0.464, "formation_energy_eV_per_atom": -2.658, "structure_is_from": "the Materials Project"}], "energy_above_that_mixture_meV_per_atom": -21}, "notes_on_the_results": {"notes": ["Through its 6 to 11 O, each Ba shares faces with 3 to 8 Ba and 0 to 4 Nb, edges with 1 to 3 Ba and 0 to 1 Ga, and corners with 3 to 10 Ba, 0 to 3 Ga and 0 to 3 Nb. Through its 4 O, Ga shares edges with 3 Ba, and corners with 8 Ba and 1 Nb. Through its 6 O, Nb shares faces with 8 Ba, and corners with 3 Ba, 1 Ga and 2 Nb (Nb–O–Nb 176°).", "The relaxed crystal is itself among the listed phases, one built by analogy with a form of Ba₄FeNbO₈.", "No moments survive from a start with parallel spins.", "The band gap is direct, at the zone-boundary point k = (0.5, 0, 0). The valence bands are as high at Γ, to within 0.01 eV. Here k is in the reciprocal axes of the conventional cell."]}, "run_times": {"relaxation_and_ground_state": ["The learned potential PET-MAD, first guess at the structure, which DFT may not use (56 atoms): 14 s on 4 vCPUs (AMD EPYC).", "r²SCAN single point, 2 runs (56 atoms): 19 s (12 k-points, spin-polarised) and 22 s (50 k-points) on 16 vCPUs (AMD EPYC).", "r²SCAN relaxation (56 atoms, 12 k-points, 6 steps): 25 s on 16 vCPUs (Intel Xeon).", "r²SCAN single point with band energies, 3 runs (56 atoms, 12 k-points): from 21 s (bands at 10 k-points) to 38 s (bands at 34 k-points) on 16 vCPUs, summing to 95 s.", "Together these used 44 vCPU-minutes."]}}